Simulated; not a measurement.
{"formula": "Ca(BC4N4)2·3H2O", "space_group": "P-1", "property": "relaxed structure and formation energy", "method": {"name": "r²SCAN+rVV10", "program": "dft", "known_error": "On molecular and organic crystals with hydrogen in our tests, none with a Hubbard U, it put 14 formation energies 0.1 eV per atom below their measured enthalpies, and made volumes 5% too small, on average. Its competing phases and elements may have used one too. Put on one zero, their energies agreed within 0.13 meV per atom in nine of ten, but about one magnetic run in fifty ended in another state."}, "notes": ["The hull is built from a list of measured and predicted phases of these elements, in the same method. Most of those were relaxed by a learned potential and then loosely by DFT, which in a few left the potential's cell as it was.", "The formation energy leaves out zero-point energy, which matters with so much hydrogen.", "A label such as B1 counts that element's sites, in the structure's order.", "Our list of phases has no other structure of this formula, so none was compared.", "The gap in r²SCAN+rVV10 is typically 20 to 30% too narrow, by our tests."], "caution": "Some of these results are doubtful; see the notes after them.", "structure": {"cell": {"a": 9.094, "b": 9.715, "c": 10.219, "alpha": 70.4, "beta": 90.97, "gamma": 64.65}, "sites": [["Ca", "2i", 0.1236, 0.4207, 0.194], ["B", "2i", 0.2666, 0.8496, 0.844], ["B", "2i", 0.4471, 0.7783, 0.3598], ["C", "2i", 0.1735, 0.9529, 0.6846], ["C", "2i", 0.1799, 0.755, 0.9418], ["C", "2i", 0.2702, 0.9808, 0.9022], ["C", "2i", 0.3401, 0.9721, 0.2896], ["C", "2i", 0.3333, 0.699, 0.4298], ["C", "2i", 0.4066, 0.2634, 0.5238], ["C", "2i", 0.4486, 0.7262, 0.8423], ["C", "2i", 0.4777, 0.2997, 0.752], ["O", "2i", 0.049, 0.6886, 0.6906], ["O", "2i", 0, 0.6058, 0.3148], ["O", "2i", 0.1496, 0.3948, 0.9607], ["N", "2i", 0.1182, 0.0367, 0.5673], ["N", "2i", 0.1255, 0.6826, 0.0211], ["N", "2i", 0.2606, 0.0861, 0.9356], ["N", "2i", 0.2638, 0.1132, 0.2451], ["N", "2i", 0.2499, 0.6398, 0.4753], ["N", "2i", 0.3016, 0.294, 0.4379], ["N", "2i", 0.4205, 0.3642, 0.8281], ["N", "2i", 0.4187, 0.3537, 0.1674], ["H", "2i", 0.012, 0.2067, 0.3899], ["H", "2i", 0.0776, 0.2808, 0.7398], ["H", "2i", 0.0699, 0.6078, 0.3863], ["H", "2i", 0.1356, 0.6235, 0.6513], ["H", "2i", 0.1837, 0.281, 0.9705], ["H", "2i", 0.2404, 0.4138, 0.9231]], "relaxed_in": "r²SCAN+rVV10", "before_relaxation": {"source": "a measured one from the Crystallography Open Database", "space_group": "P-1", "cell": {"a": 9.535, "b": 10.221, "c": 10.487, "alpha": 68.28, "beta": 89.22, "gamma": 63.15}, "sites": [["Ca", "2i", 0.1356, 0.4117, 0.1901], ["B", "2i", 0.2609, 0.8548, 0.8502], ["B", "2i", 0.4466, 0.7828, 0.3703], ["C", "2i", 0.173, 0.9538, 0.6914], ["C", "2i", 0.1943, 0.7394, 0.9394], ["C", "2i", 0.2335, 0.982, 0.9138], ["C", "2i", 0.3371, 0.9728, 0.302], ["C", "2i", 0.3387, 0.7002, 0.4286], ["C", "2i", 0.4212, 0.2627, 0.5069], ["C", "2i", 0.4458, 0.7516, 0.8545], ["C", "2i", 0.4642, 0.2807, 0.7405], ["O", "2i", 0.0346, 0.6763, 0.6794], ["O", "2i", 0.036, 0.6034, 0.2961], ["O", "2i", 0.1331, 0.3837, 0.962], ["N", "2i", 0.1156, 0.0327, 0.5758], ["N", "2i", 0.1532, 0.6523, 0.0104], ["N", "2i", 0.2069, 0.0808, 0.9527], ["N", "2i", 0.2604, 0.11, 0.2568], ["N", "2i", 0.2598, 0.6406, 0.4666], ["N", "2i", 0.3243, 0.2955, 0.4198], ["N", "2i", 0.3944, 0.3325, 0.8157], ["N", "2i", 0.421, 0.3182, 0.1484], ["H", "2i", 0.0081, 0.2313, 0.3885], ["H", "2i", 0.023, 0.3, 0.7528], ["H", "2i", 0.0962, 0.5953, 0.3629], ["H", "2i", 0.1138, 0.621, 0.652], ["H", "2i", 0.1495, 0.291, 0.9787], ["H", "2i", 0.2129, 0.3865, 0.9257]]}}, "values": {"formation_energy_eV_per_atom": -0.343, "energy_above_hull_meV_per_atom": 431, "cohesive_energy_eV_per_atom": 5.25, "band_gap_eV": 5.83, "gap_is_direct": true, "least_direct_gap_eV": 5.83, "density_g_per_cm3": 1.42, "volume_Å3_per_atom": 13.48, "magnetic_order": "none", "dimensions_of_bonding": 2, "is_polar": false, "nearest_neighbours_Å": {"O–H": 0.96, "C–N": 1.15, "B–C": 1.58, "Ca–O": 2.37}, "neighbours": {"Ca": "4 O at 2.37 to 2.48 Å and 4 N at 2.52 to 2.57 Å [CaO₄N₄ square antiprism]", "B1 and B2": "4 C at 1.58 to 1.59 Å", "C1, C2, C3, C4, C5, C6, C7 and C8": "1 N at 1.15 Å and 1 B at 1.58 to 1.59 Å (N–C–B 172 to 179°)", "O1 and O2": "2 H at 0.96 to 0.98 Å (103 to 106° apart) and 1 Ca at 2.37 to 2.41 Å", "O3": "2 H at 0.98 Å (102° apart) and 2 Ca at 2.46 and 2.48 Å (Ca–O–Ca 107°)", "N1, N3, N5 and N7": "1 C at 1.15 Å", "N2, N4, N6 and N8": "1 C at 1.15 Å and 1 Ca at 2.52 to 2.57 Å", "H1, H5 and H6": "1 O at 0.98 Å, facing 1 N at 1.87 to 1.88 Å (O–H···N 152 to 167°)", "H2, H3 and H4": "1 O at 0.96 to 0.97 Å, facing 1 N at 2.04 to 2.24 Å (O–H···N 143 to 160°)"}, "shortest_distances_of_other_pairs_Å": {"Ca–Ca": 3.97}, "lowest_mixture_of_other_formulas": [{"formula": "C3H6N6", "space_group": "P2_1/c", "share_of_atoms": 0.536, "formation_energy_eV_per_atom": -0.23}, {"formula": "C", "share_of_atoms": 0.179}, {"formula": "CaB2O4", "space_group": "Pccn", "share_of_atoms": 0.125, "formation_energy_eV_per_atom": -2.976, "structure_is_from": "the Materials Project"}, {"formula": "Ca3(BO3)2", "space_group": "R-3c", "share_of_atoms": 0.066, "formation_energy_eV_per_atom": -3.195, "structure_is_from": "the Materials Project"}, {"formula": "N2", "space_group": "P4_2/mnm", "share_of_atoms": 0.048, "formation_energy_eV_per_atom": -0.047, "structure_is_from": "the Materials Project"}, {"formula": "BN", "space_group": "P6_3/mmc", "share_of_atoms": 0.048, "formation_energy_eV_per_atom": -1.409, "structure_is_from": "the Materials Project"}], "energy_above_that_mixture_meV_per_atom": 431}, "measured": ["Measured at 173 K: a = 9.535 Å, b = 10.221 Å, c = 10.487 Å, α = 68.28°, β = 89.22° and γ = 63.15° (Nitschke et al., Dalton transactions, 2014; COD 7029831). The relaxed volume is 9.3% smaller. In the measured cell, the relaxed fractional coordinates put the farthest atom 0.56 Å from its measured place."], "notes_on_the_results": {"notes": ["DFT reaches this structure both by itself and after a learned potential has taken the relaxation's first steps. No distortion of lower symmetry was looked for, except any that an order of spins or orbitals brings, so the crystal may be unstable against one.", "The crystal's relaxation moved far from the starting structure.", "Its volume ends 9% smaller than in the measured structure from which it began. The calculation leaves out thermal and zero-point expansion.", "Through its 4 O and 4 N, Ca shares an edge with 1 Ca. That count leaves out B and C.", "The strongest bonds, judged by their lengths, form layers, and the shortest contact between those is N–H at 1.88 Å. Between atoms other than H it is O–N at 2.78 Å.", "The formation energy is relative to fcc Ca, α-rhombohedral B, graphite, O₂ molecules, N₂ molecules and H₂ molecules.", "No moments survive from a start with parallel spins.", "The band gap is direct, at the zone-boundary point k = (0.5, 0, 0). The valence bands are as high at Γ, to within 0.01 eV. Here k is in the reciprocal axes of the conventional cell."]}, "run_times": {"relaxation_and_ground_state": ["The learned potential PET-MAD, first guess at the structure, which DFT may not use (56 atoms): 26 s on 4 vCPUs (AMD EPYC).", "r²SCAN+rVV10 single point, 2 runs (56 atoms, spin-polarised): 15 s (12 k-points) and 19 s (18 k-points) on 16 vCPUs (AMD EPYC).", "r²SCAN+rVV10 relaxation, 5 runs (56 atoms): from 10 s (8 k-points, 2 steps) to 48 s (12 k-points, 10 steps) on 16 vCPUs (AMD EPYC), summing to 2.1 min.", "r²SCAN+rVV10 single point with band energies, 3 runs (56 atoms, 18 k-points): from 22 s (bands at 38 k-points) to 39 s (bands at 69 k-points) on 16 vCPUs (AMD EPYC), summing to 83 s.", "Together these used 67 vCPU-minutes."]}}